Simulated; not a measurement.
{"formula": "TiO2", "space_group": "P4_2/mnm", "property": "point defect", "of": {"defect": "Al on Ti's site"}, "method": {"name": "HSE06 supercell at one k-point, with the atoms relaxed from where r²SCAN left them after a search in PBEsol, and corrected for its size, with r²SCAN's changes of energy in a larger supercell of 192 atoms", "program": "VASP 6.6.1, with our DFT code for the band gap and the permittivities, and pydefect 0.10.1 for the correction", "known_error": "Only two deep acceptors' levels were checked, which were 0.06 and 0.13 eV deeper than measured; those tests had no larger supercell and no relaxation in the hybrid."}, "notes": ["Charges from +1 to −1 were calculated, in a supercell of 78 atoms whose images lie 9.7 Å apart. There, at one mean-value k-point, away from Γ, VASP relaxed eleven defect structures with PBEsol, and then, with r²SCAN, the best at each charge that the defect held. A relaxation stops, often at its first step in the second functional, once it is predicted to gain under 4 meV more in the first or 8 meV in the second, and that gain is counted. One that runs out of steps may have up to 50 meV left. The size correction (after Kumagai and Oba) uses a static permittivity of over 200.", "This Al has no valence electron left to give once the defect's charge is −1, so at +1 the further holes are on the host's atoms, some of which may have formed a new bond. Only the nearest neighbours are listed, so longer bonds may be left out.", "In such a compound of Ti, HSE06's gap may be too wide as well as too narrow, and the levels' depths err with it.", "The remaining notes are on the crystal's structure and ground state.", "A real form can lie above another if it is made at high pressure or temperature. DFT can also misrank two forms, as r²SCAN puts rutile above anatase, and hcp Co above bcc.", "The gap in r²SCAN is typically 20 to 30% too narrow, by our tests."], "caution": "Some of these results are doubtful; see the notes after them.", "structure": {"cell": {"a": 4.597, "c": 2.954}, "sites": [["Ti", "2a", 0, 0, 0], ["O", "4f", 0.3046, 0.3046, 0]], "relaxed_in": "r²SCAN", "starting_structure": "a measured one from the Crystallography Open Database"}, "values": {"host_band_gap_eV": 3.4, "stable_charges": null, "transition_levels": [{"charges": "+1/-1", "above_valence_band_eV": null, "below_conduction_band_eV": null}]}, "ground_state": {"method": "r²SCAN", "program": "our DFT code", "energy_above_hull_meV_per_atom": 14, "magnetic_order": "none"}, "notes_on_the_results": {"notes": ["VASP then relaxed the perfect cell and three of the defect's structures in HSE06, on the same lattice. The perfect cell's atoms moved by up to 0.01 Å, which gained 0.03 eV, and the defect's structures were given the same moves beforehand. The valence-band top is the perfect cell's highest level, moved by r²SCAN's step from its k-point to the true top. The gap of 3.40 eV is HSE06's by our DFT code on r²SCAN's structure, plus the 0.02 eV by which relaxing widened it at the cell's k-point.", "The study in r²SCAN has these doubts. At a charge of +1, but for the move of the valence-band top to HSE06's, holes are bound hardly more deeply than in the perfect crystal, if at all, and may lie on the host. So that charge isn't counted. Whether a charge more positive than −1 is stable isn't known, since that turns on an energy that this method can't give. The hybrid started only from its structures, so a level beside a charge of +1 isn't settled here either.", "With r²SCAN, VASP also relaxed the states that are stable or nearly so in a larger supercell, of 192 atoms whose images lie 13.0 Å apart, and corrected them likewise. That changed their energies by +0.06 eV at +1, 0.00 eV at 0 and +0.04 eV at −1. HSE06 wasn't run in that cell, and its energies at those charges are given the same changes.", "As the Fermi level rises through the gap, the defect's charge seems to go from +1 to −1. (+1/−1) isn't settled, and came out 0.51 eV above the valence-band top and 2.90 eV below the conduction-band bottom. It takes more than one electron at once (negative U), and there the charge 0 lies 0.13 eV higher.", "Counting from the valence-band top, the study from r²SCAN's energies, in HSE06's gap of 3.38 eV on r²SCAN's structure, has (+1/−1) at 0.22 eV. Not all of that study's levels are settled.", "At a charge of −1, it has 6 O at 1.91 to 1.96 Å, where Ti had 6 O at 1.94 to 1.99 Å. At a charge of +1, it has 6 O at 1.81 to 1.96 Å, where Ti had 6 O at 1.94 to 1.99 Å, and one O atom has moved 0.9 Å off its site.", "The defect's own relaxation in HSE06 gained 0.07 eV at +1, 0.07 eV at 0 and 0.01 eV at −1.", "The following capture's numbers are only for information, and aren't settled, since one of its two states isn't counted as stable. At a charge of 0 the defect can capture an electron from the conduction-band bottom, which frees 3.02 eV. The atoms then move, by 2.7 amu^½ Å in mass-weighted distance, and give 1.37 eV to phonons, so the emission peaks at 1.65 eV. Of that relaxation, 0.32 eV is the correction for the cell's size, mostly for the ions' polarisation beyond it. The motion and its forces are only those within the cell. By the forces that set off that motion, the phonons' mean energy is 58 meV, and so the Huang–Rhys factor is 23. That makes the band 0.67 eV wide at half its height in the cold, and 0.74 eV at 300 K. The two states' parabolas cross 0.50 eV up, which is the classical barrier to capture without light. Any error in HSE06's gap passes into these energies. This capture is at the level (0/−1), 0.38 eV above the valence-band top and 3.02 eV below the conduction-band bottom. That isn't among the levels above, since the state at a charge of 0 misses being stable by 0.13 eV where it comes nearest. In that state, with one unpaired electron and 74% of the atoms' spin on one O, it has 6 O at 1.87 to 1.95 Å, where Ti had 6 O at 1.94 to 1.99 Å.", "The remaining notes are on the crystal's structure and ground state.", "The crystal lies 14 meV per atom above another structure of this formula, a measured one (COD 7206075) in space group I4_1/amd."]}, "run_times": {"this_property": ["Our DFT code, r²SCAN single point (6 atoms, 144 k-points): 5 s on 4 vCPUs (AMD EPYC).", "Our DFT code, HSE06 single point with band energies (6 atoms, 200 k-points, bands at 3 k-points): 17 s on 16 vCPUs (AMD EPYC).", "Our DFT code, r²SCAN single point with band energies (6 atoms, 490 k-points, bands at 4 k-points): 9 s on 4 vCPUs (Intel Xeon).", "Our DFT code, r²SCAN DFPT Γ-point phonons, permittivity and Born charges with their ground state (6 atoms, 216 k-points, 216-point k-mesh for the density and further k-points of its own for the field's response): 23 s on 4 vCPUs (AMD EPYC).", "Our DFT code, r²SCAN DFPT Γ-point phonons with their ground state (6 atoms, 882 k-points): 14 s on 16 vCPUs (AMD EPYC).", "pydefect, finite-size charge corrections, 21 runs: 2 to 5 s each on 4 vCPUs, summing to 55 s.", "Its runs, timed or not, include those on the perfect crystal, and the semilocal search for the defect's structures."]}}